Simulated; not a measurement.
{"formula": "Ta2Al", "space_group": "P4_2/mnm", "property": "relaxed structure and ground state", "method": {"name": "r²SCAN0", "program": "dft", "in_general": "The crystal is relaxed with density functional theory in a plane-wave PAW code, using r²SCAN0, a hybrid of r²SCAN with a quarter of exact exchange, with spin. DFT starts from a learned potential's guess (PET-MAD or PET-OMat) where that lies near the starting structure, and from the starting structure too where the guess goes far. A few collinear magnetic orders are tried wherever a moment survives, and the relaxation keeps the starting symmetry unless such an order lowers it. All this is at 0 K, for perfectly ordered crystals, without zero-point energy, spin–orbit coupling, a Hubbard U or long-range dispersion forces. Here r²SCAN relaxes each crystal first and searches its magnetic orders. r²SCAN0 then relaxes it again on a coarser k-mesh, and its energy is corrected to the usual mesh by the change that r²SCAN shows between the two. In HSE06, where we tested it, that leaves an error of about 2 meV per atom in an insulator, and up to 20 in a metal. Where both functionals give a crystal no moments and a gap of over 0.15 eV, and r²SCAN shows that the coarser mesh displaces its structure, that is corrected in the same way."}, "notes": ["r²SCAN0 began from r²SCAN's result, and ran on a coarser k-mesh. Its energy is corrected to the usual mesh by the change that r²SCAN shows between the two, which in a metal leaves it uncertain by 5 to 20 meV per atom."], "values": {"volume_Å3_per_atom": 16.89, "density_g_per_cm3": 12.74, "formation_energy_eV_per_atom": -0.39, "band_gap_eV": 0.0, "magnetic_order": "none"}, "structure": {"cell": {"a": 9.894, "c": 5.176}, "sites": [["Ta", "4f", 0.3986, 0.3986, 0], ["Ta", "8i", 0.129, 0.4649, 0], ["Ta", "8j", 0.1817, 0.1817, 0.252], ["Al", "2a", 0, 0, 0], ["Al", "8i", 0.066, 0.737, 0]], "relaxed_in": "r²SCAN0", "starting_structure": "a calculated one from the Materials Project", "before_relaxation": {"space_group": "P4_2/mnm", "cell": {"a": 9.905, "c": 5.195}, "sites": [["Ta", "4f", 0.398, 0.398, 0], ["Ta", "8i", 0.1292, 0.4642, 0], ["Ta", "8j", 0.1814, 0.1814, 0.2518], ["Al", "2a", 0, 0, 0], ["Al", "8i", 0.0664, 0.7376, 0]]}}, "notes_on_the_results": {"notes": ["Relaxed Ta₂Al: space group P4_2/mnm, 30 atoms in the primitive cell, 16.89 Å³ per atom, 12.74 g/cm³", "Neighbours: Ta1 has 9 Ta (3 at 2.75 to 2.84 and 6 at 3.18 to 3.30 Å) and 6 Al (2 at 2.95 and 4 at 3.06 Å). Ta2 has 10 Ta (2 at 2.65 to 2.75 and 8 at 3.12 to 3.19 Å) and 4 Al (1 at 2.76, 1 at 2.78 and 2 at 2.82 Å). Ta3 has 9 Ta (2 at 2.57 to 2.61 and 7 at 3.12 to 3.30 Å) and 5 Al (3 at 2.86 and 2 at 2.89 Å). Al1 has 4 Al at 2.68 Å and 8 Ta (4 at 2.86 and 4 at 2.95 Å) [icosahedron]. Al2 has 2 Al at 2.68 and 2.76 Å and 10 Ta at 2.76 to 3.06 Å [icosahedron].", "Formation energy: −0.390 eV per atom, from bcc Ta (space group Im-3m) and fcc Al (space group Fm-3m).", "Magnetism: no moments. No lower state with moments came from a search in r²SCAN, or from a start with high spins in r²SCAN0.", "r²SCAN had relaxed the crystal to 16.96 Å³ per atom.", "Band gap (r²SCAN0): none, so it is a metal."]}, "run_times": {"this_calculation": ["The learned potential PET-MAD, first guess at the structure, which DFT may not use (30 atoms): 12 s on 4 vCPUs (Intel Xeon).", "r²SCAN single point, 3 runs (30 atoms): from 21 s (45 k-points) to 32 s (72 k-points, light settings) on 4 vCPUs, summing to 78 s.", "r²SCAN single point, 11 runs: from 9 s (30 atoms, 72 k-points, spin-polarised, light settings) to 3.3 min (60 atoms, 36 k-points, spin-polarised, light settings) on 16 vCPUs, summing to 6.0 min.", "r²SCAN relaxation (30 atoms, 72 k-points, 5 steps): 11 s on 16 vCPUs (AMD EPYC).", "r²SCAN0 single point, 3 runs (30 atoms, 45 k-points): from 4.0 min to 12 min (spin-polarised) on 32 vCPUs, summing to 23 min.", "r²SCAN0 relaxation (30 atoms, 45 k-points, 6 steps): 18 min on 32 vCPUs (AMD EPYC).", "Together these used 24 vCPU-hours."]}}